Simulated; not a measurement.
{"formula": "Sr7In3N2", "space_group": "Cmmm", "property": "relaxed structure and formation energy", "method": {"name": "r²SCAN", "program": "dft", "known_error": "On alloys and other crystals with few anions or none in our tests, it missed measured formation enthalpies by 0.05 eV per atom and volumes by 1.5% on average. Its competing phases and elements may have used any of our builds. Put on one zero, their energies agreed within 0.13 meV per atom in nine of ten, but about one magnetic run in fifty ended in another state."}, "notes": ["A learned potential took the relaxation's first steps, and DFT finished it. No distortion of lower symmetry was looked for, except any that an order of spins or orbitals brings, so the crystal may be unstable against one.", "The hull is built from a list of measured and predicted phases of these elements, in the same method. Most of those were relaxed by a learned potential and then loosely by DFT, which in a few left the potential's cell as it was.", "The states at the Fermi level are averaged over about 0.1 eV.", "A label such as Sr1 counts that element's sites, in the structure's order.", "The formation energy is relative to fcc Sr (ferromagnetic in r²SCAN, unlike the real metal; the moments lower that metal by about 8 meV per Sr atom), tetragonal In and N₂ molecules.", "Our list of phases has no other structure of this formula, so none was compared."], "caution": "Some of these results are doubtful; see the notes after them.", "values": {"formation_energy_eV_per_atom": -0.632, "energy_above_hull_meV_per_atom": 19, "cohesive_energy_eV_per_atom": 3.08, "band_gap_eV": 0.0, "states_at_fermi_level_per_eV_per_atom": 0.5, "unenhanced_sommerfeld_coefficient_mJ_per_K2_per_mol_of_atoms": 1.19, "density_g_per_cm3": 4.55, "volume_Å3_per_atom": 29.96, "magnetic_order": "antiferromagnetic", "kind_of_order_is_decided_in_this_method": true, "net_moment_μB_per_formula_unit": 0.0, "dimensions_of_bonding": 3, "is_polar": false, "nearest_neighbours_Å": {"Sr–N": 2.48, "In–In": 3.28, "Sr–In": 3.53}, "neighbours": {"Sr1": "2 N at 2.72 Å (180° apart) and 4 In at 3.70 Å", "Sr2": "1 N at 2.48 Å, 6 In (2 at 3.53 and 4 at 3.72 Å) and 4 Sr (2 at 3.63 and 2 at 3.66 Å)", "Sr3 and Sr4": "2 N at 2.61 to 2.62 Å (177 to 178° apart), 8 Sr at 3.63 to 3.74 Å and 4 In at 3.71 to 3.93 Å", "In1": "12 Sr (4 at 3.70, 4 at 3.71 and 4 at 3.75 Å) [cuboctahedron]", "In2": "2 In at 3.28 Å and 10 Sr at 3.53 to 3.93 Å [cuboctahedron]", "N": "6 Sr at 2.48 to 2.72 Å [NSr₆ octahedron]"}, "lowest_mixture_of_other_formulas": [{"formula": "Sr4In2N", "space_group": "I4_1/amd", "share_of_atoms": 0.875, "formation_energy_eV_per_atom": -0.646, "structure_is_from": "the Materials Project"}, {"formula": "Sr2N", "space_group": "R-3m", "share_of_atoms": 0.125, "formation_energy_eV_per_atom": -0.683, "structure_is_from": "the Materials Project"}], "energy_above_that_mixture_meV_per_atom": 19}, "structure": {"cell": {"a": 5.222, "b": 26.263, "c": 5.244}, "sites": [["Sr", "2a", 0, 0, 0], ["Sr", "4i", 0, 0.1978, 0], ["Sr", "4i", 0, 0.398, 0], ["Sr", "4j", 0, 0.1005, 0.5], ["In", "2c", 0.5, 0, 0.5], ["In", "4j", 0, 0.2879, 0.5], ["N", "4i", 0, 0.1035, 0]], "relaxed_in": "r²SCAN", "before_relaxation": {"source": "a calculated one, made by putting other elements into a structure from the Materials Project or the Crystallography Open Database and relaxing it with the learned potential PET-OMat", "space_group": "Cmmm", "cell": {"a": 5.294, "b": 26.3, "c": 5.266}, "sites": [["Sr", "2a", 0, 0, 0], ["Sr", "4i", 0, 0.1984, 0], ["Sr", "4i", 0, 0.3992, 0], ["Sr", "4j", 0, 0.1013, 0.5], ["In", "2c", 0.5, 0, 0.5], ["In", "4j", 0, 0.2887, 0.5], ["N", "4i", 0, 0.104, 0]]}}, "notes_on_the_results": {"notes": ["The relaxed crystal is itself among the listed phases, one from Alexandria.", "DFT often gives a metal weak moments that the real one lacks, so this one's may not be real.", "Against the structure on which the magnetic orders were first compared, the lowest one's relaxation shifts atoms by up to 0.05 Å."]}, "run_times": {"relaxation_and_ground_state": ["The learned potential PET-MAD, first guess at the structure, which DFT may not use (12 atoms): 13 s on 4 vCPUs (AMD EPYC).", "r²SCAN single point, 3 runs (12 atoms): from 10 s (100 k-points, light settings) to 31 s (36 k-points, spin-polarised) on 4 vCPUs (AMD EPYC), summing to 67 s.", "r²SCAN single point, 11 runs (spin-polarised): from 11 s (12 atoms, 140 k-points, light settings) to 48 s (24 atoms, 120 k-points) on 16 vCPUs (AMD EPYC), summing to 5.0 min.", "r²SCAN relaxation, 3 runs (spin-polarised): from 20 s (12 atoms, 100 k-points, 4 steps) to 40 s (24 atoms, 60 k-points, 6 steps) on 16 vCPUs (AMD EPYC), summing to 99 s.", "r²SCAN single point with band energies (24 atoms, 120 k-points, bands at 71 k-points, spin-polarised): 75 s on 16 vCPUs (AMD EPYC).", "Together these used 2.2 vCPU-hours."]}}